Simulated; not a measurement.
{"formula": "Y2NiCoO6", "space_group": "R-3", "property": "refractive index and optical absorption", "method": {"name": "r²SCAN+U by independent particles, moved to HSE06's gap, without excitons, local fields, phonons or spin–orbit coupling", "program": "dft", "known_error": "We have no test on magnets, and in our tests on 54 other crystals with direct gaps over 1.2 eV, it missed the refractive index measured below the gap by 3% on average."}, "notes": ["In a magnet one shift for all transitions is crude, and those within an ion's own shell, which colour many such crystals, are missing.", "The onsets share the error of HSE06's gap. In our tests on 44 magnetic insulators of 3d metals, HSE06 missed the measured gap, mostly an edge of absorption, by 0.7 eV on average, and was usually too wide.", "Coordinates of k are in the reciprocal axes of the conventional cell.", "The remaining notes are on the crystal's structure and ground state.", "In our tests on oxides, the gap in r²SCAN with a U missed measured ones by 0.5 eV on average, and was about as often too wide as too narrow.", "r²SCAN+U can choose the wrong magnetic order, or give one to a crystal that really has none."], "values": {"refractive_index_at_long_wavelengths": 2.72, "electronic_permittivity": 7.39, "refractive_index_at_589_nm": 3.88, "refractive_index_at_589_nm_by_polarisation": {"across c": 3.9, "along c": 3.85}, "birefringence_at_long_wavelengths": 0.052, "birefringence_at_589_nm": 0.051, "abbe_number": null, "onset_of_direct_absorption_at_1_per_μm_eV": 2.08, "onset_above_band_gap_eV": 0.32, "onset_of_direct_absorption_at_10_per_μm_eV": 2.25, "direct_absorption_at_589_nm_per_μm": 1.9, "efficiency_of_an_ideal_solar_cell_0.5_μm_thick_by_direct_absorption_percent": 17.1}, "structure": {"cell": {"a": 5.409, "c": 12.546}, "sites": [["Y", "6c", 0, 0, 0.2544], ["Ni", "3a", 0, 0, 0], ["Co", "3b", 0, 0, 0.5], ["O", "18f", 0.0165, 0.4194, 0.2505]], "relaxed_in": "r²SCAN+U (U = 2.4 eV on Ni and 2.3 eV on Co)", "starting_structure": "a calculated one from the Alexandria database"}, "ground_state": {"method": "r²SCAN+U", "program": "dft", "energy_above_hull_meV_per_atom": 49, "magnetic_order": "ferromagnetic"}, "notes_on_the_results": {"notes": ["Every transition is moved up by 0.88 eV, which makes the least direct gap 2.06 eV, as in HSE06. The band gap in HSE06 is 1.75 eV, and without phonons nothing is absorbed between the two.", "The transition across r²SCAN+U's least direct gap, at the zone-boundary point k = (0.5, 0, 0.5), is weak: its Kane energy 2|p|²/m is 0.72 eV, as a mean over polarisations (1.0 across c and 0.13 along c). The first transition at that point whose mean Kane energy is 1 eV or more lies 0.23 eV higher.", "Some polarisation reaches 1 per μm at 2.07 eV, and at 2.17 eV all of them do, a spread of 0.10 eV. By axis, it is first reached at 2.07 eV across c and 2.17 eV along c.", "Up to 9 eV, the mean ε₂, smoothed by 0.1 eV, has peaks of 15 at 2.4 eV, 4.5 at 4.5 eV and 6.2 at 8.1 eV.", "Light of 589 nm lies above the direct gap, so the index there is the real part of a complex one, which we haven't tested and which can change fast with the wavelength. The mean index doesn't rise from 656 nm to 486, where it is 3.33 and 2.49, so it has no Abbe number.", "Sunlight (AM1.5G) offers 21.0 mA/cm² above the band gap of 1.75 eV, of which a film 500 nm thick on a mirror, with no reflection at its front, absorbs 12.9 by direct transitions. With only the radiative loss of a perfect absorber with that gap, a film's efficiency would be 17.1%. With so indirect a gap a real film also absorbs with a phonon's help, as silicon does, and could be far more efficient.", "The remaining notes are on the crystal's structure and ground state.", "The crystal's relaxation began in space group P-1 with 10 atoms in the primitive cell, and ended within 0.03 Å of the higher symmetry of space group R-3.", "The crystal lies 49 meV per atom above another structure of this formula, one built by analogy with a form of Sm₂NiCoO₆, in space group P2_1/c."]}, "run_times": {"this_property": ["HSE06 single point with band energies (10 atoms, 4×4×4 k-mesh, bands at 4 k-points, spin-polarised): 33 s on 16 vCPUs (AMD EPYC).", "r²SCAN+U single point with independent-particle optics (10 atoms, 392 k-points, 94 bands, k·p interpolation between the k-points, spin-polarised): 58 s on 16 vCPUs (AMD EPYC).", "r²SCAN+U single point with independent-particle optics (10 atoms, 392 k-points, 1 k-point for the optics, 33 empty bands, spin-polarised): 50 s on 16 vCPUs (AMD EPYC).", "Together these used 38 vCPU-minutes."]}}